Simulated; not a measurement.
{"formula": "Li3Sr2TaN4", "space_group": "Pnnm", "property": "lattice thermal conductivity", "of": {"temperature_K": 300}, "method": {"name": "the phonons' Boltzmann equation with three-phonon, four-phonon and isotope scattering, and wave-like tunnelling between branches, on forces from r²SCAN", "program": "The DFT code, phono3py 4.13 and FourPhonon 1.3, with our own scripts for the force constants", "known_error": "In our test of r²SCAN near 300 K on 44 crystals that are bonded in three dimensions, it lay typically 13% above single crystals' measured values and 50% above polycrystals', and one in ten was off by a factor of 2."}, "notes": ["The crystal is taken as perfectly ordered, and any mixing of its elements on one kind of site, as in a solid solution, would usually lower the conductivity, and greatly if their masses differ widely.", "The conductivity is a mean over directions, for the perfect lattice as it is at 0 K, whether or not that survives to this temperature.", "The force constants were fitted to the forces in 36 randomly displaced supercells, with Born charges found by perturbation theory with r²SCAN.", "The strongest bonds set the cubic forces' share, which says little of a loosely held atom.", "The carriers' medians are weighted by the heat that each mode carries, and that of the free path needn't be the product of the other two. These medians follow whichever modes still carry the heat, so more scattering can raise them.", "Branches are counted from the lowest at each wavevector.", "The phonons' mesh has 125 wavevectors, and a listed mode's share of the heat is that of all its equivalent wavevectors together. The modes nearest Γ also stand for the longer waves that the mesh misses, so their shares, and those of the lowest frequencies, depend on the mesh.", "Tunnelling between branches is in the conductivity, and is left out of the shares of the heat and of the medians.", "An element's sites are numbered in the order in which the structure lists them.", "Wavevectors q are in the reciprocal axes of the conventional cell.", "The values leave out spin–orbit coupling.", "The remaining notes are on the crystal's structure and ground state.", "The gap in r²SCAN is typically 20 to 30% too narrow, by our tests."], "caution": "Some of these results are doubtful; see the notes after them.", "structure": {"cell": {"a": 8.683, "b": 8.973, "c": 6.977}, "sites": [["Li", "4g", 0.2043, 0.422, 0], ["Li", "8h", 0.0205, 0.3661, 0.2388], ["Sr", "4e", 0, 0, 0.2607], ["Sr", "4g", 0.2403, 0.7525, 0], ["Ta", "4g", 0.2864, 0.1373, 0], ["N", "4g", 0.0754, 0.2217, 0], ["N", "4g", 0.4534, 0.2827, 0], ["N", "8h", 0.1975, 0.5193, 0.2653]], "relaxed_in": "r²SCAN", "starting_structure": "a calculated one from the Materials Project"}, "values": {"conductivity_W_per_m_K": 2.2, "conductivity_by_axis_W_per_m_K": null, "isotopically_pure_conductivity_W_per_m_K": 2.2, "conductivity_in_100_nm_grains_W_per_m_K": 1.6, "frequency_below_which_heat_is_carried_in_100_nm_grains_cm-1": {"50%": 54, "90%": 163}, "percent_of_heat_by_the_lowest_three_branches_in_100_nm_grains": 58, "lattice_thermal_diffusivity_mm2_per_s": 0.91, "isochoric_heat_capacity_MJ_per_m3_K": 2.37, "heat_carriers": {"median_free_path_nm": 37, "median_speed_km_per_s": 2.9, "median_lifetime_ps": 11, "percent_of_heat_capacity_that_carries_half_the_heat": 0.31}, "frequency_below_which_heat_is_carried_cm-1": {"50%": 44, "90%": 124}, "percent_of_heat_by_frequency_cm-1": {"0 to 25": 9, "25 to 50": 50, "50 to 75": 20, "75 to 100": 8, "100 to 125": 4, "125 to 150": 3, "150 to 175": 1, "175 to 200": 1, "200 to 225": 0, "225 to 250": 0, "over 250": 5}, "percent_of_heat_by_branch": {"1": 21, "2": 33, "3": 15, "4": 8, "5": 2, "6": 1, "7 to 120": 21}, "modes_that_carry_the_most_heat": [{"branch": 2, "at": "q = (1/5, 0, 0)", "equivalent_wavevectors": 2, "frequency_cm-1": 27, "speed_km_per_s": 3.4, "lifetime_ps": 58, "percent_of_heat": 7.9}, {"branch": 2, "at": "q = (0, 0, 1/5)", "equivalent_wavevectors": 2, "frequency_cm-1": 33, "speed_km_per_s": 3.4, "lifetime_ps": 31, "percent_of_heat": 5.4}, {"branch": 3, "at": "q = (1/5, 0, 0)", "equivalent_wavevectors": 2, "frequency_cm-1": 44, "speed_km_per_s": 5.5, "lifetime_ps": 14, "percent_of_heat": 4.8}, {"branch": 4, "at": "q = (1/5, 1/5, 0)", "equivalent_wavevectors": 4, "frequency_cm-1": 59, "speed_km_per_s": 5.0, "lifetime_ps": 9.5, "percent_of_heat": 4.7}, {"branch": 2, "at": "q = (0, 1/5, 0)", "equivalent_wavevectors": 2, "frequency_cm-1": 24, "speed_km_per_s": 3.1, "lifetime_ps": 42, "percent_of_heat": 4.4}, {"branch": 3, "at": "q = (0, 1/5, 0)", "equivalent_wavevectors": 2, "frequency_cm-1": 41, "speed_km_per_s": 5.3, "lifetime_ps": 14, "percent_of_heat": 4.3}, {"branch": 3, "at": "q = (0, 0, 1/5)", "equivalent_wavevectors": 2, "frequency_cm-1": 49, "speed_km_per_s": 4.7, "lifetime_ps": 11, "percent_of_heat": 3.9}, {"branch": 2, "at": "q = (0, 1/5, 1/5)", "equivalent_wavevectors": 4, "frequency_cm-1": 40, "speed_km_per_s": 3.0, "lifetime_ps": 16, "percent_of_heat": 3.5}], "heat_capacity_weighted_anharmonic_linewidth_percent_of_frequency": 3.7, "cubic_forces_at_classical_thermal_displacements_percent_of_harmonic": 16, "four_phonon_percent_of_heat_carrying_phonons_scattering": 13, "tunnelling_percent_of_conductivity": 18}, "ground_state": {"method": "r²SCAN", "program": "dft", "energy_above_hull_meV_per_atom": 0, "magnetic_order": "none"}, "notes_on_the_results": {"notes": ["The values by direction aren't settled, since the mesh of phonons is too coarse for them.", "The conductivity would be 13% higher without four-phonon scattering, and unchanged in the relaxation-time approximation.", "Our own correction for the longest sound waves, which phono3py's mesh samples poorly, gives 19% of the conductivity.", "The grains' walls are taken to scatter every phonon. The conductivity in grains includes 0.40 W/(m K) of tunnelling, which was calculated again with the walls' scattering added to the modes' widths.", "Tunnelling isn't calculated again for the mean values without four-phonon scattering and with one isotope of each element, but is held at 0.40 W/(m K).", "By the fitted force constants, the lowest optical mode at Γ is 56 cm⁻¹, moving the atoms mostly along c, with 90% of its kinetic energy on Sr (82% on Sr2); and the lowest mode of the waves that double the cell, at q = (0, 1/2, 0), is 43 cm⁻¹, moving the atoms mostly along c, with 54% of its kinetic energy on Sr (40% on Sr2 and 15% on Sr1), 31% on Ta and 10% on N. A mode can be low because its atoms are heavy, so these shares needn't show which atom is held most loosely.", "A separate calculation of its harmonic spectrum, by frozen waves, found no imaginary mode at its own wavevectors."]}, "run_times": {"this_property": ["Drawing of randomly displaced supercells: 3 s on 4 vCPUs (AMD EPYC).", "r²SCAN single point, 40 runs: from 13 s (160 atoms, 2 k-points) to 53 s (160 atoms, 4 k-points) on 16 vCPUs, summing to 19 min.", "r²SCAN DFPT permittivity and Born charges with their ground state (40 atoms, 36 k-points, further k-points of its own for the field's response): 61 s on 16 vCPUs (Intel Xeon).", "phono3py and FourPhonon, phonon Boltzmann transport with three-phonon scattering and randomly sampled four-phonon processes, after a fit of force constants to given forces (40 atoms, 125 three-phonon q-points): 7.4 min on 16 vCPUs (AMD EPYC).", "Together these used 7.4 vCPU-hours."]}}